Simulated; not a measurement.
{"formula": "MgNiB4", "space_group": "Pbam", "property": "optical response and colour of a metal", "method": {"name": "r²SCAN", "program": "dft", "known_error": "In our tests on 21 metals, its reflectance near 633 nm missed the measured one by 4 percentage points in the median, but by 19 to 28 in copper, TiN and AuAl₂, and in an earlier test by 38 in VN."}, "notes": ["The spectrum is that of independent particles, without local fields or spin–orbit coupling. The free electrons' damping isn't calculated, but taken as 0.1 eV. The transitions between bands are smeared by 0.1 eV, and their lifetimes, which would smooth peaks and dips, are left out.", "A reflectance is a flat surface's at normal incidence, and the colour is that of its mirror reflection in daylight. They and ε are means over polarisations. The film is free-standing and has that mean ε, and the sunlight is AM1.5G. The sphere is far smaller than the wavelength, and a value for a range is a mean over photon energy.", "The lowest plasmon is taken as the first energy at which ε₁ rises through zero with an ε₂ under 2, or under 5 if that zero is sharp. The strongest peak of energy loss can lie far higher. Over 8 eV ε₁ often grazes zero, so the plasmon can be many eV wide, and another zero could have counted. Its energy hasn't been tested against measurement."], "values": {"unscreened_plasma_energy_of_free_electrons_eV": 3.04, "least_unscreened_plasma_energy_over_polarisations_eV": 2.6, "polarisation_of_plasmon_and_onset": "along c", "lowest_plasmon_eV": 21.07, "interband_onset_eV": null, "reflectance_percent": {"450 nm": 41, "550 nm": 40, "633 nm": 40, "650 nm": 39}, "permittivity_at_633_nm": {"ε1": 6.9, "ε2": 12}, "interband_ε2": {"0.5 eV": 41, "0.75 eV": 27, "1 eV": 16, "1.25 eV": 13, "1.5 eV": 12, "2 eV": 12, "3 eV": 12, "5 eV": 7.5}, "colour_CIELAB": {"L*": 70, "a*": 0, "b*": -1, "C*": 1}, "sunlight_absorbed_by_an_opaque_piece_percent": 55, "daylight_through_a_10_nm_film_percent": 34, "width_of_hyperbolic_range_eV": 0.0, "absorption_of_a_small_sphere_in_water_um2_per_um3": {"400 to 700 nm": 15, "700 to 1350 nm": 8.1}, "mean_interband_ε2_from_800_to_2500_nm": 20}, "structure": {"cell": {"a": 5.8, "b": 11.153, "c": 3.196}, "sites": [["Mg", "4g", 0.1272, 0.1512, 0], ["Ni", "4g", 0.1387, 0.4108, 0], ["B", "4h", 0.0136, 0.6948, 0.5], ["B", "4h", 0.1143, 0.5504, 0.5], ["B", "4h", 0.1372, 0.9706, 0.5], ["B", "4h", 0.2084, 0.8145, 0.5]], "relaxed_in": "r²SCAN", "starting_structure": "a calculated one from the Open Quantum Materials Database"}, "ground_state": {"method": "r²SCAN", "program": "dft", "energy_above_hull_meV_per_atom": 61, "magnetic_order": "none"}, "notes_on_the_results": {"notes": ["The free electrons' plasma energy is 3.04 eV (2.6 along a, 3.1 along b and 3.4 along c). The plasmon is given for light polarised along c, where the crystal conducts best. That polarisation's ε₁ first rises through zero at 1.32 eV, but with an ε₂ of 15 that is too damped to count as a plasmon. The lowest zero that is sharp, or has little loss, is the plasmon at 21.07 eV.", "For light polarised along c, the ε₂ of the transitions between bands is already over 1 at 0.3 eV, the lowest energy that is looked at, so no onset is given. A clear window, in which it stays under 1 just above the plasmon, is looked for only where the plasmon lies under 5 eV.", "At 633 nm, depending on the polarisation, it reflects 40% along a, 37% along b and 41% along c, a contrast of 4 points.", "The absorption of a small sphere of it in water has no strong, clear peak between 0.5 and 5 eV, but rises to 46 μm² per μm³ by 5 eV. The sphere's plasmon needs ε₁ near −3.5 and a small ε₂.", "From 2.86 eV to 6.33 eV, ε₁ is negative for one polarisation and positive for another, and that is the widest of several such stretches. But to count as hyperbolic it has to be larger in size than ε₂ in both, and no such range is 0.05 eV wide. Within that stretch it comes nearest at 3.24 eV, where ε is 4.7 + 5.3i along a, 3.0 + 7.8i along b and −4.0 + 14i along c."]}, "run_times": {"this_property": ["r²SCAN single point with independent-particle optics (24 atoms, 288 k-points, 144-point k-mesh for the optics, 176 bands, k·p interpolation between the k-points): 21 s on 16 vCPUs (AMD EPYC)."]}}